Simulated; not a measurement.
{"formula": "NaTl4F12", "space_group": "I4/mmm", "property": "magnetic ground state among collinear orders", "method": {"name": "r²SCAN", "program": "dft", "known_error": "On oxides and halides that come out as metals without a U in our tests, it told rightly whether a magnet has a net moment or is an antiferromagnet in 25 of 44, and gave moments to 32 of 38 that have no magnetic order. Its competing phases and elements may have used any of our builds. Put on one zero, their energies agreed within 0.13 meV per atom in nine of ten, but about one magnetic run in fifty ended in another state."}, "notes": ["The values leave out spin–orbit coupling."], "caution": "Some of these results are doubtful; see the notes after them.", "structure": {"cell": {"a": 8.521, "c": 8.304}, "sites": [["Na", "2a", 0, 0, 0], ["Tl", "8f", 0.25, 0.25, 0.25], ["F", "8h", 0.3055, 0.3055, 0], ["F", "16n", 0, 0.2366, 0.1775]], "relaxed_in": "r²SCAN", "starting_structure": "a calculated one from the Alexandria database"}, "values": {"magnetic_order": "none", "kind_of_order_is_decided_in_this_method": true, "net_moment_μB_per_formula_unit": 0.0}, "ground_state": {"method": "r²SCAN", "program": "dft", "energy_above_hull_meV_per_atom": 73}, "notes_on_the_results": {"notes": ["No moments survive from a start with parallel spins.", "The ground state's Fermi level lies about 1.4 eV above a gap of about 1.9 eV, with 1 electron between them for every 17 atoms.", "In our runs, under 1% of the halogen-rich crystals that began from a measured structure were metals without moments. So the real crystal may distort, split its valences or take moments, and have a gap, though HSE06 seldom opened one in such a metal's own structure."]}}